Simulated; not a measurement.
{"material": "Ag on AlP(001)", "family": "semiconductors under one contact", "design": {"semiconductor": "AlP", "face": "(001)", "contact": "Ag"}, "name": "Ag on AlP(001)", "semiconductor": "AlP", "semiconductor_face": "(001)", "contact": "Ag", "contact_structure": "fcc", "contact_space_group": "Fm-3m", "spin": "none, so any magnetic order is left out", "terminating_element": null, "segregated_element": null, "method": "Periodic cells of alternating semiconductor and contact, each with two interfaces and its own orientation of the contact, which takes the strain. The learned potential PET-MAD chose each cell's endings and arrangement. Our DFT code then relaxed all but the semiconductor's middle in r²SCAN (PAW, 480 eV). A barrier joins r²SCAN's Fermi level to the bulk's HSE06 band edges through the electrostatic potential in that middle, with spin–orbit coupling in the valence edge. It and the interface energy are means of the cell's two interfaces. The interface energy is against the bulk semiconductor and the strained contact, whose strain energy is the learned potential's, at the chemical potentials given, which are in the middle of any range that is left free, and against the pure element for any added atoms. That with no reservoir has each cell at the potentials that favour it least, of those that the two crystals allow. A relaxation has settled once its forces are under 0.12 eV/Å and the next step promises under 0.03 eV, or once they are under 0.35 eV/Å and two steps have gained under 0.03 eV.", "check_against_measurements": {"summary": "The calculated electron barriers were compared with 84 published values, for cleanly laid metals and a few silicides on 16 semiconductors, and their difference between two semiconductors under one contact was 0.42 eV off (root mean square), or 0.38 eV without two partly finished cases. Diamond, SiC, GaN and ZnO were then set aside, as their barriers had been 0.6 to 1.2 eV off in separate checks of changing the contact, and on the other eleven it was 0.30 eV off, against 0.58 eV for predicting none, with barriers that were 0.16 eV too low on average, and nearly 0.4 eV on ZnS, ZnTe and CdTe. The difference between two contacts on one III–V crystal was worse than predicting none, and so was that between two nitrides or other such compounds on Si or Ge. On Ge, counting a later comparison, six of the seven contacts that were calculated under 0.35 eV measure 0.49 to 0.60. The ordered alloys, InAs, GaSb, AlSb, AlP, BP, BAs, BeTe, CdSe, the polar faces of CdS, compound contacts on any of these but Si and Ge, hole barriers, interface energies and the effect of changing the face are unchecked.", "properties": {"electron barrier": {"bar": "missed, with an error in a change of 0.42 eV, against a bar of 0.40 and 1.50 for predicting no change, once two partly finished cases are counted", "least_change_taken_as_resolved": "0.45 eV"}}, "failed": {"a barrier's change between two contacts on one III–V crystal": "an error in a change of 0.22 eV, against a bar of 0.40 and 0.17 for predicting no change", "a barrier's change between two nitrides or other such compounds on Si or Ge": "an error in a change of 0.36 eV, against a bar of 0.40 and 0.26 for predicting no change"}}, "notes": ["every interface is clean and at 0 K; the search lets the outer 3 to 4 Å of each crystal mix, which for a reactive metal can take up most or all of the contact, as that may be only 11 Å thick", "the search is short and can miss the lowest arrangement, and the barriers have no image lowering or band bending", "the k-mesh is shifted to leave out the zone's centre, so states at a band's very edge aren't sampled; a negative barrier means that the Fermi level lies in the band, and its size is rough", "VASP supplied the band edges' small steps from the k-mesh to the true extrema, and the spin–orbit shift"], "caution": "Some of these results are doubtful; see the notes after them.", "electron_barrier_eV": 0.89, "hole_barrier_eV": 1.37, "hse06_band_gap_eV": 2.26, "interface_energy_J_per_m2": 1.2, "interface_energy_with_no_reservoir_J_per_m2": 1.44, "values_are": "means over the cells", "cells_without_a_result": 0, "barrier_standard_error_eV": 0.11, "barrier_standard_error_is": "from these cells' scatter", "chemical_potentials_against_the_elements_eV": {"Al": -0.75, "P": -0.75, "Ag": 0.0}, "cells": [{"contact_face": "(110)", "contact_strains_percent": [-0.0, -5.8], "area_angstrom2": 89.8, "formula": "Ag71Al55P54", "electron_barrier_eV": 1.06, "hole_barrier_eV": 1.19, "interface_energy_J_per_m2": 1.08, "rough_electron_barriers_at_the_semiconductors_upper_and_lower_faces_from_the_field_in_its_middle_eV": [1.2, 0.93], "k_mesh": [4, 2, 1], "largest_force_eV_per_angstrom": 0.029, "relaxation_settled": true, "thickest_mixed_layer_angstrom": 0.2, "contact_atoms": 71, "contact_atoms_over_3.6_angstrom_from_the_semiconductors": 39, "structure_from_the_learned_potential": {"lattice_angstrom": [[7.738, 0.0, 0.0], [0.0, 11.608, 0.0], [3.876, -0.302, 38.288]], "species": ["Ag", "Ag", "Ag", "Ag", "Ag", "Ag", "Ag", "Ag", "Ag", "Ag", "Ag", "Ag", "Ag", "Ag", "Ag", "Ag", "Ag", "Ag", "Ag", "Ag", "Ag", "Ag", "Ag", "Ag", "Al", "Al", "Al", "Al", "Al", "Al", "P", "P", "P", "P", "P", "P", "Al", "Al", "Al", "Al", "Al", "Al", "P", "P", "P", "P", "P", "P", "Al", "Al", "Al", "Al", "Al", "Al", "P", "P", "P", "P", "P", "P", "Al", "Al", "Al", "Al", "Al", "Al", "P", "P", "P", "P", "P", "P", "Al", "Al", "Al", "Al", "Al", "Al", "P", "P", "P", "P", "P", "P", "Al", "Al", "Al", "Al", "Al", "Al", "P", "P", "P", "P", "P", "P", "Al", "Al", "Al", "Al", "Al", "Al", "P", "P", "P", "P", "P", "P", "Al", "Al", "Al", "Al", "Al", "Al", "P", "P", "P", "P", "P", "P", "Al", "Al", "Al", "Al", "Al", "Al", "P", "P", "P", "P", "P", "P", "Ag", "Ag", "Al", "Ag", "Ag", "Ag", "Ag", "Ag", "Ag", "Ag", "Ag", "Ag", "Ag", "Ag", "Ag", "Ag", "Ag", "Ag", "Ag", "Ag", "Ag", "Ag", "Ag", "Ag", "Ag", "Ag", "Ag", "Ag", "Ag", "Ag", "Ag", "Ag", "Ag", "Ag", "Ag", "Ag", "Ag", "Ag", "Ag", "Ag", "Ag", "Ag", "Ag", "Ag", "Ag", "Ag", "Ag", "Ag"], "cartesian_positions_angstrom": [[1.929, 4.31, -16.26], [5.798, 4.309, -16.258], [1.928, 7.228, -16.253], [5.797, 7.229, -16.253], [1.928, 1.407, -16.161], [1.928, 10.13, -16.156], [5.797, 10.132, -16.152], [5.797, 1.407, -16.157], [3.864, 5.77, -14.751], [-0.005, 5.77, -14.751], [-0.004, 2.835, -14.654], [3.861, 2.835, -14.654], [-0.005, 8.701, -14.643], [3.861, 8.701, -14.643], [-0.003, 11.568, -14.547], [3.856, 11.568, -14.546], [5.798, 4.317, -13.306], [1.928, 4.318, -13.304], [5.798, 7.219, -13.292], [1.928, 7.218, -13.29], [5.797, 1.429, -13.024], [1.927, 1.433, -13.015], [5.797, 10.106, -13.0], [1.927, 10.103, -12.991], [3.865, 11.605, -11.715], [7.728, 11.605, -11.715], [7.731, 7.757, -11.68], [3.865, 7.757, -11.68], [7.73, 3.856, -11.679], [3.864, 3.856, -11.679], [0.001, 5.805, -10.278], [3.87, 5.806, -10.278], [3.87, 1.923, -10.284], [0.001, 1.923, -10.284], [0.001, 9.685, -10.28], [3.87, 9.685, -10.28], [1.936, 5.805, -8.902], [5.805, 5.805, -8.901], [1.935, 1.932, -8.89], [5.805, 1.932, -8.89], [1.936, 9.678, -8.886], [5.805, 9.678, -8.885], [1.935, 3.871, -7.534], [5.804, 3.871, -7.534], [1.935, 7.737, -7.532], [5.804, 7.737, -7.532], [1.935, 0.002, -7.526], [5.804, 11.609, -7.525], [3.87, 0.0, -6.147], [3.87, 3.869, -6.153], [3.87, 7.739, -6.152], [0.001, 0.0, -6.147], [0.0, 3.869, -6.153], [0.001, 7.739, -6.152], [3.869, 1.935, -4.788], [3.869, 5.804, -4.788], [3.869, 9.673, -4.788], [0.0, 1.935, -4.788], [0.0, 5.804, -4.788], [0.0, 9.673, -4.788], [5.804, 9.673, -3.42], [5.804, 1.935, -3.42], [5.804, 5.804, -3.42], [1.935, 9.673, -3.42], [1.935, 1.935, -3.42], [1.935, 5.804, -3.42], [5.804, 11.608, -2.052], [5.804, 3.869, -2.052], [5.804, 7.738, -2.052], [1.935, 11.608, -2.052], [1.935, 3.869, -2.052], [1.935, 7.738, -2.052], [0.0, 7.738, -0.684], [0.0, 0.0, -0.684], [0.0, 3.869, -0.684], [3.869, 7.738, -0.684], [3.869, 0.0, -0.684], [3.869, 3.869, -0.684], [0.0, 9.673, 0.684], [0.0, 1.935, 0.684], [0.0, 5.804, 0.684], [3.869, 9.673, 0.684], [3.869, 1.935, 0.684], [3.869, 5.804, 0.684], [1.935, 5.804, 2.052], [1.935, 9.673, 2.052], [1.935, 1.935, 2.052], [5.804, 5.804, 2.052], [5.804, 9.673, 2.052], [5.804, 1.935, 2.052], [1.935, 7.738, 3.42], [1.935, 11.608, 3.42], [1.935, 3.869, 3.42], [5.804, 7.738, 3.42], [5.804, 11.608, 3.42], [5.804, 3.869, 3.42], [3.869, 3.869, 4.788], [3.869, 7.738, 4.788], [3.869, 0.0, 4.788], [7.738, 3.869, 4.788], [7.738, 7.738, 4.788], [7.738, 0.0, 4.788], [3.866, 5.803, 6.155], [3.867, 9.672, 6.162], [3.867, 1.936, 6.156], [7.741, 5.803, 6.155], [7.74, 9.672, 6.162], [7.74, 1.936, 6.156], [5.804, 5.803, 7.516], [5.804, 1.933, 7.521], [1.934, 1.928, 7.53], [1.934, 5.811, 7.531], [5.804, 9.672, 7.535], [1.934, 9.671, 7.541], [5.804, 0.009, 8.892], [5.803, 7.722, 8.895], [5.804, 3.872, 8.892], [1.934, 0.001, 8.908], [1.935, 3.872, 8.898], [1.934, 7.734, 8.919], [3.875, 0.032, 10.275], [7.733, 0.03, 10.278], [-0.002, 3.874, 10.273], [3.873, 3.876, 10.272], [7.726, 7.7, 10.286], [3.881, 7.7, 10.286], [3.902, 9.675, 11.613], [7.703, 9.672, 11.617], [3.873, 1.961, 11.668], [7.733, 1.959, 11.669], [-0.002, 5.775, 11.706], [3.868, 5.776, 11.705], [5.799, 4.012, 12.859], [1.932, 4.029, 12.86], [5.8, 9.839, 12.968], [5.8, 6.884, 12.962], [1.932, 6.91, 12.96], [5.802, 1.128, 13.0], [1.935, 1.147, 13.002], [1.935, 9.819, 13.053], [7.676, 8.374, 14.469], [3.927, 8.374, 14.472], [7.694, 11.28, 14.497], [3.91, 11.28, 14.498], [7.736, 2.585, 14.497], [3.868, 2.586, 14.499], [0.002, 5.452, 14.493], [3.863, 5.453, 14.494], [1.933, 9.827, 15.988], [1.932, 6.959, 15.972], [1.933, 1.09, 16.0], [5.803, 4.013, 15.987], [1.933, 4.012, 15.983], [5.803, 9.83, 16.0], [5.804, 6.923, 16.015], [5.803, 1.121, 16.041], [3.856, 5.474, 17.492], [7.75, 5.474, 17.493], [3.863, 8.387, 17.529], [7.743, 8.388, 17.53], [3.863, 11.266, 17.55], [7.743, 11.266, 17.551], [3.857, 2.559, 17.518], [7.749, 2.559, 17.518], [1.934, 6.928, 19.024], [5.803, 6.924, 19.022], [1.934, 9.828, 19.067], [5.803, 9.829, 19.058], [1.934, 1.107, 19.062], [5.803, 1.111, 19.06], [1.935, 4.011, 19.026], [5.803, 4.011, 19.015], [7.737, 8.383, 20.572], [3.87, 8.383, 20.572], [7.738, 11.271, 20.617], [3.87, 11.271, 20.618], [7.738, 2.552, 20.564], [3.87, 2.552, 20.564], [7.738, 5.468, 20.517], [3.87, 5.468, 20.517]]}, "structure_relaxed_in_r2scan": {"lattice_angstrom": [[7.738, 0.0, 0.0], [0.0, 11.608, 0.0], [3.873, -0.287, 38.3]], "species": ["Ag", "Ag", "Ag", "Ag", "Ag", "Ag", "Ag", "Ag", "Ag", "Ag", "Ag", "Ag", "Ag", "Ag", "Ag", "Ag", "Ag", "Ag", "Ag", "Ag", "Ag", "Ag", "Ag", "Ag", "Al", "Al", "Al", "Al", "Al", "Al", "P", "P", "P", "P", "P", "P", "Al", "Al", "Al", "Al", "Al", "Al", "P", "P", "P", "P", "P", "P", "Al", "Al", "Al", "Al", "Al", "Al", "P", "P", "P", "P", "P", "P", "Al", "Al", "Al", "Al", "Al", "Al", "P", "P", "P", "P", "P", "P", "Al", "Al", "Al", "Al", "Al", "Al", "P", "P", "P", "P", "P", "P", "Al", "Al", "Al", "Al", "Al", "Al", "P", "P", "P", "P", "P", "P", "Al", "Al", "Al", "Al", "Al", "Al", "P", "P", "P", "P", "P", "P", "Al", "Al", "Al", "Al", "Al", "Al", "P", "P", "P", "P", "P", "P", "Al", "Al", "Al", "Al", "Al", "Al", "P", "P", "P", "P", "P", "P", "Ag", "Ag", "Al", "Ag", "Ag", "Ag", "Ag", "Ag", "Ag", "Ag", "Ag", "Ag", "Ag", "Ag", "Ag", "Ag", "Ag", "Ag", "Ag", "Ag", "Ag", "Ag", "Ag", "Ag", "Ag", "Ag", "Ag", "Ag", "Ag", "Ag", "Ag", "Ag", "Ag", "Ag", "Ag", "Ag", "Ag", "Ag", "Ag", "Ag", "Ag", "Ag", "Ag", "Ag", "Ag", "Ag", "Ag", "Ag"], "cartesian_positions_angstrom": [[1.93, 4.309, -16.255], [5.799, 4.308, -16.262], [1.93, 7.213, -16.263], [5.799, 7.218, -16.26], [1.93, 1.408, -16.189], [1.93, 10.118, -16.192], [5.799, 10.122, -16.182], [5.799, 1.404, -16.189], [3.865, 5.767, -14.725], [-0.004, 5.767, -14.725], [-0.006, 2.827, -14.645], [3.866, 2.827, -14.645], [-0.002, 8.704, -14.644], [3.863, 8.704, -14.644], [0.002, 11.562, -14.572], [3.858, 11.562, -14.572], [5.8, 4.294, -13.292], [1.931, 4.295, -13.301], [5.8, 7.249, -13.295], [1.931, 7.242, -13.29], [5.8, 1.387, -13.045], [1.93, 1.389, -13.037], [5.8, 10.135, -13.016], [1.93, 10.128, -12.999], [3.871, 11.614, -11.717], [7.73, 11.614, -11.717], [7.732, 7.763, -11.689], [3.87, 7.763, -11.689], [7.747, 3.847, -11.68], [3.854, 3.847, -11.68], [-0.001, 5.807, -10.292], [3.869, 5.808, -10.293], [3.867, 1.923, -10.278], [-0.003, 1.923, -10.278], [-0.002, 9.688, -10.288], [3.866, 9.688, -10.288], [1.934, 5.806, -8.913], [5.803, 5.806, -8.913], [1.933, 1.933, -8.889], [5.802, 1.933, -8.888], [1.933, 9.679, -8.892], [5.802, 9.679, -8.893], [1.934, 3.874, -7.534], [5.803, 3.874, -7.534], [1.934, 7.738, -7.536], [5.803, 7.739, -7.536], [1.934, 0.001, -7.524], [5.803, 11.608, -7.524], [3.868, -0.0, -6.153], [3.869, 3.87, -6.16], [3.869, 7.739, -6.16], [-0.0, -0.0, -6.153], [-0.0, 3.87, -6.16], [-0.0, 7.739, -6.16], [3.869, 1.935, -4.788], [3.869, 5.804, -4.788], [3.869, 9.673, -4.788], [0.0, 1.935, -4.788], [0.0, 5.804, -4.788], [0.0, 9.673, -4.788], [5.804, 9.673, -3.42], [5.804, 1.935, -3.42], [5.804, 5.804, -3.42], [1.935, 9.673, -3.42], [1.935, 1.935, -3.42], [1.935, 5.804, -3.42], [5.804, 11.608, -2.052], [5.804, 3.869, -2.052], [5.804, 7.738, -2.052], [1.935, 11.608, -2.052], [1.935, 3.869, -2.052], [1.935, 7.738, -2.052], [0.0, 7.738, -0.684], [0.0, 0.0, -0.684], [0.0, 3.869, -0.684], [3.869, 7.738, -0.684], [3.869, 0.0, -0.684], [3.869, 3.869, -0.684], [0.0, 9.673, 0.684], [0.0, 1.935, 0.684], [0.0, 5.804, 0.684], [3.869, 9.673, 0.684], [3.869, 1.935, 0.684], [3.869, 5.804, 0.684], [1.935, 5.804, 2.052], [1.935, 9.673, 2.052], [1.935, 1.935, 2.052], [5.804, 5.804, 2.052], [5.804, 9.673, 2.052], [5.804, 1.935, 2.052], [1.935, 7.738, 3.42], [1.935, 11.608, 3.42], [1.935, 3.869, 3.42], [5.804, 7.738, 3.42], [5.804, 11.608, 3.42], [5.804, 3.869, 3.42], [3.869, 3.869, 4.788], [3.869, 7.738, 4.788], [3.869, 0.0, 4.788], [7.738, 3.869, 4.788], [7.738, 7.738, 4.788], [7.738, 0.0, 4.788], [3.865, 5.804, 6.156], [3.867, 9.671, 6.164], [3.867, 1.935, 6.155], [7.741, 5.804, 6.156], [7.739, 9.671, 6.164], [7.74, 1.935, 6.155], [5.803, 5.802, 7.523], [5.803, 1.936, 7.524], [1.934, 1.931, 7.532], [1.934, 5.81, 7.537], [5.803, 9.669, 7.542], [1.934, 9.667, 7.547], [5.802, 0.01, 8.893], [5.803, 7.721, 8.902], [5.802, 3.87, 8.892], [1.933, 0.002, 8.908], [1.933, 3.87, 8.896], [1.933, 7.733, 8.928], [3.873, 0.036, 10.279], [7.731, 0.035, 10.279], [-0.004, 3.882, 10.27], [3.87, 3.883, 10.27], [7.726, 7.692, 10.298], [3.88, 7.692, 10.298], [3.911, 9.677, 11.615], [7.693, 9.676, 11.616], [3.874, 1.972, 11.661], [7.729, 1.971, 11.662], [-0.006, 5.765, 11.709], [3.87, 5.766, 11.709], [5.801, 4.014, 12.848], [1.932, 4.025, 12.823], [5.802, 9.805, 12.989], [5.801, 6.912, 12.986], [1.933, 6.896, 12.988], [5.801, 1.105, 12.999], [1.933, 1.156, 13.003], [1.933, 9.803, 13.053], [7.699, 8.359, 14.504], [3.904, 8.359, 14.505], [7.706, 11.279, 14.505], [3.897, 11.279, 14.506], [7.735, 2.59, 14.495], [3.869, 2.59, 14.496], [0.002, 5.444, 14.494], [3.863, 5.444, 14.495], [1.932, 9.826, 16.004], [1.932, 6.944, 15.997], [1.933, 1.095, 16.002], [5.802, 4.013, 16.0], [1.932, 4.009, 16.003], [5.802, 9.825, 15.992], [5.802, 6.916, 16.034], [5.802, 1.125, 16.046], [3.858, 5.473, 17.496], [7.746, 5.473, 17.496], [3.862, 8.392, 17.536], [7.742, 8.392, 17.536], [3.864, 11.262, 17.544], [7.74, 11.262, 17.545], [3.857, 2.555, 17.518], [7.748, 2.555, 17.519], [1.933, 6.93, 19.036], [5.802, 6.927, 19.027], [1.933, 9.83, 19.083], [5.802, 9.83, 19.054], [1.933, 1.109, 19.067], [5.802, 1.114, 19.059], [1.933, 4.013, 19.03], [5.802, 4.011, 19.025], [7.735, 8.38, 20.585], [3.871, 8.38, 20.585], [7.733, 11.277, 20.619], [3.872, 11.277, 20.62], [7.735, 2.566, 20.579], [3.871, 2.566, 20.579], [7.736, 5.47, 20.533], [3.87, 5.47, 20.533]]}}, {"contact_face": "(100)", "contact_strains_percent": [-0.7, -0.7], "area_angstrom2": 74.9, "formula": "Ag63Al45P50", "electron_barrier_eV": 0.96, "hole_barrier_eV": 1.3, "interface_energy_J_per_m2": 1.25, "rough_electron_barriers_at_the_semiconductors_upper_and_lower_faces_from_the_field_in_its_middle_eV": [1.08, 0.83], "k_mesh": [4, 4, 1], "largest_force_eV_per_angstrom": 0.036, "relaxation_settled": true, "thickest_mixed_layer_angstrom": 0.0, "contact_atoms": 63, "contact_atoms_over_3.6_angstrom_from_the_semiconductors": 45, "structure_from_the_learned_potential": {"lattice_angstrom": [[3.869, 7.738, 0.0], [-7.738, 3.869, 0.0], [-1.323, 0.65, 41.131]], "species": ["Ag", "Ag", "Ag", "Ag", "Ag", "Ag", "Ag", "Ag", "Ag", "Ag", "Ag", "Ag", "Ag", "Ag", "Ag", "Ag", "Ag", "Ag", "P", "P", "P", "P", "P", "Al", "Al", "Al", "Al", "Al", "P", "P", "P", "P", "P", "Al", "Al", "Al", "Al", "Al", "P", "P", "P", "P", "P", "Al", "Al", "Al", "Al", "Al", "P", "P", "P", "P", "P", "Al", "Al", "Al", "Al", "Al", "P", "P", "P", "P", "P", "Al", "Al", "Al", "Al", "Al", "P", "P", "P", "P", "P", "Al", "Al", "Al", "Al", "Al", "P", "P", "P", "P", "P", "Al", "Al", "Al", "Al", "Al", "P", "P", "P", "P", "P", "Al", "Al", "Al", "Al", "Al", "P", "P", "P", "P", "P", "Al", "Al", "Al", "Al", "Al", "P", "P", "P", "P", "P", "Ag", "Ag", "Ag", "Ag", "Ag", "Ag", "Ag", "Ag", "Ag", "Ag", "Ag", "Ag", "Ag", "Ag", "Ag", "Ag", "Ag", "Ag", "Ag", "Ag", "Ag", "Ag", "Ag", "Ag", "Ag", "Ag", "Ag", "Ag", "Ag", "Ag", "Ag", "Ag", "Ag", "Ag", "Ag", "Ag", "Ag", "Ag", "Ag", "Ag", "Ag", "Ag", "Ag", "Ag", "Ag"], "cartesian_positions_angstrom": [[-5.772, 5.144, -17.172], [-0.607, 2.535, -17.175], [-1.89, 6.44, -17.173], [0.682, 5.18, -17.174], [-4.442, 7.781, -17.139], [-3.221, 3.799, -17.137], [1.967, 7.731, -17.13], [-0.619, 9.033, -17.06], [-3.197, 10.297, -17.057], [1.346, 3.292, -15.22], [-1.258, 4.411, -15.214], [-3.822, 5.787, -15.129], [-2.541, 8.348, -15.005], [-0.007, 7.033, -15.024], [-5.146, 3.252, -15.002], [0.058, 0.69, -15.016], [-2.557, 1.898, -14.922], [2.607, 5.825, -14.911], [1.937, 7.734, -13.238], [-5.828, 4.644, -12.898], [-1.92, 4.691, -12.886], [-1.909, 6.976, -12.895], [-5.819, 6.93, -12.872], [0.097, 7.631, -11.721], [-0.094, 0.108, -11.722], [-3.872, 4.072, -11.613], [-0.003, 3.873, -11.605], [-3.862, 7.54, -11.609], [-3.887, 1.954, -10.464], [-3.846, 9.657, -10.46], [-0.121, 1.948, -10.226], [0.121, 5.794, -10.222], [-3.867, 5.804, -10.045], [-1.931, 9.674, -9.018], [-2.038, 1.943, -8.903], [2.042, 5.796, -8.902], [-5.886, 5.807, -8.842], [-1.851, 5.802, -8.838], [-1.905, 7.782, -7.555], [-5.832, 3.828, -7.555], [1.935, 7.739, -7.541], [1.944, 3.882, -7.505], [-1.943, 3.855, -7.505], [0.009, 7.741, -6.159], [-3.893, 3.869, -6.162], [-3.845, 7.739, -6.162], [-0.008, -0.002, -6.159], [0.0, 3.869, -6.146], [0.0, 9.673, -4.788], [-3.869, 5.804, -4.788], [-3.869, 9.673, -4.788], [0.0, 1.935, -4.788], [0.0, 5.804, -4.788], [1.935, 5.804, -3.42], [-1.935, 1.935, -3.42], [-1.935, 5.804, -3.42], [-1.935, 9.673, -3.42], [-5.804, 5.804, -3.42], [1.935, 7.738, -2.052], [-1.935, 3.869, -2.052], [-1.935, 7.738, -2.052], [-5.804, 3.869, -2.052], [1.935, 3.869, -2.052], [-3.869, 7.738, -0.684], [0.0, 0.0, -0.684], [0.0, 3.869, -0.684], [0.0, 7.738, -0.684], [-3.869, 3.869, -0.684], [-3.869, 9.673, 0.684], [0.0, 1.935, 0.684], [0.0, 5.804, 0.684], [-3.869, 1.935, 0.684], [-3.869, 5.804, 0.684], [-1.935, 5.804, 2.052], [-1.935, 9.673, 2.052], [-5.804, 5.804, 2.052], [1.935, 5.804, 2.052], [-1.935, 1.935, 2.052], [-1.935, 7.738, 3.42], [-5.804, 3.869, 3.42], [1.935, 3.869, 3.42], [1.935, 7.738, 3.42], [-1.935, 3.869, 3.42], [0.0, 3.869, 4.788], [0.0, 7.738, 4.788], [-3.869, 3.869, 4.788], [-3.869, 7.738, 4.788], [0.0, 0.0, 4.788], [0.024, 5.792, 6.166], [-3.835, 1.931, 6.16], [-3.87, 5.804, 6.144], [-3.904, 9.676, 6.16], [-0.026, 1.947, 6.166], [-1.935, 9.673, 7.46], [-1.929, 5.702, 7.499], [-5.811, 5.906, 7.5], [-1.93, 1.9, 7.598], [1.93, 5.836, 7.597], [-5.83, 3.931, 8.739], [-1.911, 7.676, 8.74], [-1.94, 3.814, 8.99], [1.937, 3.924, 8.995], [1.935, 7.736, 9.07], [-4.002, 3.893, 10.206], [-3.738, 7.708, 10.208], [-0.136, 7.669, 10.286], [-7.602, 3.934, 10.288], [-0.003, 3.869, 10.422], [-0.805, 9.665, 11.453], [-3.064, 9.674, 11.454], [-3.869, 5.8, 11.539], [-0.233, 5.829, 11.791], [0.219, 1.907, 11.79], [-5.376, 6.249, 13.402], [-1.07, 7.866, 13.549], [-1.438, 1.327, 13.557], [-2.382, 5.354, 13.421], [-6.665, 3.729, 13.55], [1.44, 6.388, 13.548], [-3.876, 8.798, 13.624], [-0.009, 3.865, 13.624], [-3.86, 2.792, 13.626], [1.965, 4.403, 15.644], [-4.554, 4.564, 15.641], [0.592, 1.892, 15.663], [-1.966, 3.326, 15.649], [-1.932, 9.669, 15.663], [0.7, 8.434, 15.685], [-3.181, 7.044, 15.652], [-0.592, 5.838, 15.666], [3.17, 7.031, 15.682], [-3.869, 2.61, 17.745], [-1.292, 1.304, 17.754], [-6.472, 3.85, 17.735], [-1.261, 7.747, 17.742], [1.296, 6.424, 17.756], [-3.865, 8.987, 17.744], [-2.572, 5.178, 17.763], [0.001, 3.865, 17.733], [-5.164, 6.418, 17.761], [0.651, 8.388, 19.819], [3.224, 7.08, 19.815], [-1.934, 9.668, 19.814], [-0.635, 5.806, 19.836], [1.94, 4.497, 19.827], [-3.216, 7.088, 19.838], [-1.93, 3.227, 19.833], [0.64, 1.924, 19.833], [-4.521, 4.506, 19.834], [1.303, 6.455, 21.904], [-3.86, 9.034, 21.908], [-1.287, 7.755, 21.909], [0.017, 3.872, 21.902], [-5.154, 6.437, 21.916], [-2.584, 5.144, 21.903], [-1.285, 1.266, 21.909], [-6.459, 3.847, 21.908], [-3.876, 2.565, 21.906]]}, "structure_relaxed_in_r2scan": {"lattice_angstrom": [[3.869, 7.738, 0.0], [-7.738, 3.869, 0.0], [-1.323, 0.669, 41.085]], "species": ["Ag", "Ag", "Ag", "Ag", "Ag", "Ag", "Ag", "Ag", "Ag", "Ag", "Ag", "Ag", "Ag", "Ag", "Ag", "Ag", "Ag", "Ag", "P", "P", "P", "P", "P", "Al", "Al", "Al", "Al", "Al", "P", "P", "P", "P", "P", "Al", "Al", "Al", "Al", "Al", "P", "P", "P", "P", "P", "Al", "Al", "Al", "Al", "Al", "P", "P", "P", "P", "P", "Al", "Al", "Al", "Al", "Al", "P", "P", "P", "P", "P", "Al", "Al", "Al", "Al", "Al", "P", "P", "P", "P", "P", "Al", "Al", "Al", "Al", "Al", "P", "P", "P", "P", "P", "Al", "Al", "Al", "Al", "Al", "P", "P", "P", "P", "P", "Al", "Al", "Al", "Al", "Al", "P", "P", "P", "P", "P", "Al", "Al", "Al", "Al", "Al", "P", "P", "P", "P", "P", "Ag", "Ag", "Ag", "Ag", "Ag", "Ag", "Ag", "Ag", "Ag", "Ag", "Ag", "Ag", "Ag", "Ag", "Ag", "Ag", "Ag", "Ag", "Ag", "Ag", "Ag", "Ag", "Ag", "Ag", "Ag", "Ag", "Ag", "Ag", "Ag", "Ag", "Ag", "Ag", "Ag", "Ag", "Ag", "Ag", "Ag", "Ag", "Ag", "Ag", "Ag", "Ag", "Ag", "Ag", "Ag"], "cartesian_positions_angstrom": [[-5.768, 5.143, -17.164], [-0.605, 2.533, -17.171], [-1.897, 6.427, -17.162], [0.678, 5.184, -17.17], [-4.446, 7.77, -17.136], [-3.23, 3.796, -17.127], [1.971, 7.723, -17.117], [-0.615, 9.024, -17.064], [-3.198, 10.299, -17.064], [1.354, 3.319, -15.214], [-1.277, 4.388, -15.205], [-3.828, 5.789, -15.136], [-2.531, 8.351, -15.021], [-0.011, 7.006, -15.044], [-5.156, 3.23, -15.007], [0.068, 0.722, -15.04], [-2.571, 1.862, -14.948], [2.623, 5.858, -14.942], [1.939, 7.73, -13.231], [-5.816, 4.649, -12.895], [-1.904, 4.703, -12.858], [-1.921, 6.982, -12.884], [-5.829, 6.931, -12.848], [0.097, 7.642, -11.722], [-0.089, 0.101, -11.725], [-3.866, 4.071, -11.602], [0.0, 3.876, -11.584], [-3.869, 7.548, -11.59], [-3.889, 1.956, -10.453], [-3.845, 9.662, -10.447], [-0.117, 1.941, -10.225], [0.116, 5.804, -10.218], [-3.868, 5.804, -10.039], [-1.932, 9.676, -9.016], [-2.037, 1.941, -8.91], [2.039, 5.801, -8.907], [-5.888, 5.806, -8.845], [-1.85, 5.804, -8.842], [-1.906, 7.783, -7.553], [-5.832, 3.829, -7.553], [1.935, 7.741, -7.541], [1.943, 3.885, -7.51], [-1.941, 3.855, -7.509], [0.009, 7.74, -6.159], [-3.89, 3.87, -6.164], [-3.847, 7.738, -6.164], [-0.008, -0.001, -6.16], [0.001, 3.869, -6.149], [0.0, 9.673, -4.788], [-3.869, 5.804, -4.788], [-3.869, 9.673, -4.788], [0.0, 1.935, -4.788], [0.0, 5.804, -4.788], [1.935, 5.804, -3.42], [-1.935, 1.935, -3.42], [-1.935, 5.804, -3.42], [-1.935, 9.673, -3.42], [-5.804, 5.804, -3.42], [1.935, 7.738, -2.052], [-1.935, 3.869, -2.052], [-1.935, 7.738, -2.052], [-5.804, 3.869, -2.052], [1.935, 3.869, -2.052], [-3.869, 7.738, -0.684], [0.0, 0.0, -0.684], [0.0, 3.869, -0.684], [0.0, 7.738, -0.684], [-3.869, 3.869, -0.684], [-3.869, 9.673, 0.684], [0.0, 1.935, 0.684], [0.0, 5.804, 0.684], [-3.869, 1.935, 0.684], [-3.869, 5.804, 0.684], [-1.935, 5.804, 2.052], [-1.935, 9.673, 2.052], [-5.804, 5.804, 2.052], [1.935, 5.804, 2.052], [-1.935, 1.935, 2.052], [-1.935, 7.738, 3.42], [-5.804, 3.869, 3.42], [1.935, 3.869, 3.42], [1.935, 7.738, 3.42], [-1.935, 3.869, 3.42], [0.0, 3.869, 4.788], [0.0, 7.738, 4.788], [-3.869, 3.869, 4.788], [-3.869, 7.738, 4.788], [0.0, 0.0, 4.788], [0.019, 5.792, 6.164], [-3.834, 1.932, 6.157], [-3.87, 5.803, 6.146], [-3.905, 9.675, 6.158], [-0.019, 1.945, 6.165], [-1.935, 9.671, 7.46], [-1.931, 5.704, 7.508], [-5.808, 5.899, 7.51], [-1.927, 1.905, 7.594], [1.926, 5.829, 7.595], [-5.834, 3.921, 8.748], [-1.905, 7.682, 8.744], [-1.935, 3.814, 8.989], [1.935, 3.919, 8.991], [1.934, 7.737, 9.041], [-3.997, 3.888, 10.206], [-3.739, 7.71, 10.204], [-0.122, 7.671, 10.284], [-7.618, 3.927, 10.286], [-0.001, 3.865, 10.424], [-0.809, 9.662, 11.454], [-3.061, 9.672, 11.456], [-3.868, 5.8, 11.524], [-0.155, 5.834, 11.789], [0.156, 1.893, 11.795], [-5.365, 6.287, 13.396], [-1.104, 7.842, 13.569], [-1.449, 1.323, 13.585], [-2.396, 5.316, 13.423], [-6.641, 3.751, 13.574], [1.45, 6.391, 13.58], [-3.876, 8.823, 13.645], [-0.007, 3.865, 13.664], [-3.859, 2.77, 13.641], [1.964, 4.413, 15.667], [-4.555, 4.56, 15.636], [0.608, 1.897, 15.665], [-1.968, 3.313, 15.666], [-1.93, 9.671, 15.669], [0.682, 8.415, 15.695], [-3.183, 7.045, 15.651], [-0.609, 5.84, 15.659], [3.177, 7.045, 15.692], [-3.868, 2.611, 17.744], [-1.296, 1.313, 17.735], [-6.468, 3.856, 17.718], [-1.276, 7.749, 17.716], [1.295, 6.418, 17.745], [-3.866, 8.994, 17.744], [-2.578, 5.174, 17.754], [-0.005, 3.87, 17.73], [-5.155, 6.424, 17.742], [0.646, 8.383, 19.801], [3.217, 7.094, 19.793], [-1.928, 9.674, 19.796], [-0.644, 5.824, 19.816], [1.941, 4.496, 19.812], [-3.214, 7.092, 19.822], [-1.928, 3.226, 19.816], [0.645, 1.934, 19.815], [-4.536, 4.511, 19.818], [1.304, 6.458, 21.882], [-3.86, 9.043, 21.882], [-1.293, 7.77, 21.893], [0.009, 3.889, 21.88], [-5.155, 6.451, 21.899], [-2.587, 5.145, 21.877], [-1.289, 1.28, 21.887], [-6.466, 3.85, 21.883], [-3.872, 2.575, 21.89]]}}, {"contact_face": "(110)", "contact_strains_percent": [5.4, -0.7], "area_angstrom2": 74.9, "formula": "Ag55Al38P40", "electron_barrier_eV": 0.96, "hole_barrier_eV": 1.29, "interface_energy_J_per_m2": 1.21, "k_mesh": [4, 4, 1], "largest_force_eV_per_angstrom": 0.032, "relaxation_settled": true, "thickest_mixed_layer_angstrom": 0.2, "contact_atoms": 55, "contact_atoms_over_3.6_angstrom_from_the_semiconductors": 32, "structure_from_the_learned_potential": {"lattice_angstrom": [[3.869, 7.738, 0.0], [-7.738, 3.869, 0.0], [3.513, 2.927, 34.347]], "species": ["Ag", "Ag", "Ag", "Ag", "Ag", "Ag", "Ag", "Ag", "Ag", "Ag", "Ag", "Ag", "Ag", "Ag", "Ag", "Ag", "Ag", "Ag", "P", "P", "P", "P", "P", "Al", "Al", "Al", "Al", "Al", "P", "P", "P", "P", "P", "Al", "Al", "Al", "Al", "Al", "P", "P", "P", "P", "P", "Al", "Al", "Al", "Al", "Al", "P", "P", "P", "P", "P", "Al", "Al", "Al", "Al", "Al", "P", "P", "P", "P", "P", "Al", "Al", "Al", "Al", "Al", "P", "P", "P", "P", "P", "Al", "Al", "Al", "Al", "Al", "P", "P", "P", "P", "P", "Al", "Al", "Al", "Al", "Al", "P", "P", "P", "P", "P", "Ag", "Al", "Al", "Al", "Ag", "Ag", "Ag", "Ag", "Ag", "Ag", "Ag", "Ag", "Ag", "Ag", "Ag", "Ag", "Ag", "Ag", "Ag", "Ag", "Ag", "Ag", "Ag", "Ag", "Ag", "Ag", "Ag", "Ag", "Ag", "Ag", "Ag", "Ag", "Ag", "Ag", "Ag", "Ag", "Ag", "Ag", "Ag", "Ag"], "cartesian_positions_angstrom": [[-6.134, 6.513, -14.538], [-1.624, 8.969, -14.553], [-4.191, 10.306, -14.445], [-3.554, 5.17, -14.515], [-0.999, 3.887, -14.442], [0.986, 7.73, -14.46], [-5.808, 3.883, -13.257], [-3.256, 2.514, -13.117], [-0.64, 1.36, -13.111], [-3.881, 7.731, -13.135], [1.315, 5.242, -12.974], [-1.33, 6.394, -13.026], [-5.885, 6.37, -11.758], [-1.879, 9.126, -11.775], [-4.309, 10.712, -11.588], [-3.434, 4.804, -11.64], [-0.726, 3.698, -11.527], [0.696, 7.911, -11.532], [0.001, 5.802, -10.41], [-3.827, 2.441, -10.39], [-0.049, 1.439, -10.375], [-3.919, 6.618, -10.023], [-3.818, 8.853, -10.02], [-1.941, 1.94, -9.015], [-1.846, 5.918, -8.92], [1.846, 5.691, -8.918], [-5.934, 5.837, -8.88], [-1.803, 9.636, -8.886], [-1.942, 3.896, -7.615], [1.942, 7.717, -7.616], [-5.803, 3.866, -7.565], [1.83, 3.847, -7.448], [-1.824, 7.758, -7.447], [0.089, 7.731, -6.127], [-3.859, 3.871, -6.186], [-3.868, 7.739, -6.172], [-0.009, -0.001, -6.186], [-0.084, 3.877, -6.127], [0.0, 9.673, -4.788], [-3.869, 5.804, -4.788], [-3.869, 9.673, -4.788], [0.0, 1.935, -4.788], [0.0, 5.804, -4.788], [1.935, 5.804, -3.42], [-1.935, 1.935, -3.42], [-1.935, 5.804, -3.42], [-1.935, 9.673, -3.42], [-5.804, 5.804, -3.42], [1.935, 7.738, -2.052], [-1.935, 3.869, -2.052], [-1.935, 7.738, -2.052], [-5.804, 3.869, -2.052], [1.935, 3.869, -2.052], [-3.869, 7.738, -0.684], [0.0, 0.0, -0.684], [0.0, 3.869, -0.684], [0.0, 7.738, -0.684], [-3.869, 3.869, -0.684], [-3.869, 9.673, 0.684], [0.0, 1.935, 0.684], [0.0, 5.804, 0.684], [-3.869, 1.935, 0.684], [-3.869, 5.804, 0.684], [-1.935, 5.804, 2.052], [-1.935, 9.673, 2.052], [-5.804, 5.804, 2.052], [1.935, 5.804, 2.052], [-1.935, 1.935, 2.052], [-1.935, 7.738, 3.42], [-5.804, 3.869, 3.42], [1.935, 3.869, 3.42], [1.935, 7.738, 3.42], [-1.935, 3.869, 3.42], [0.0, 3.869, 4.788], [0.0, 7.738, 4.788], [-3.869, 3.869, 4.788], [-3.869, 7.738, 4.788], [0.0, 0.0, 4.788], [-0.006, 5.813, 6.188], [-3.852, 1.926, 6.176], [-3.852, 5.819, 6.145], [-3.894, 9.663, 6.157], [-0.008, 1.928, 6.152], [-5.792, 5.855, 7.472], [-1.955, 9.586, 7.496], [-1.909, 1.926, 7.569], [1.94, 5.832, 7.575], [-1.959, 5.807, 7.566], [-5.795, 3.858, 8.768], [-1.921, 3.855, 8.919], [1.849, 3.851, 8.936], [1.958, 7.772, 9.023], [-1.865, 7.737, 9.007], [0.064, 5.568, 9.969], [-3.926, 3.319, 10.059], [0.147, 0.477, 10.178], [-3.914, 7.65, 10.16], [0.024, 8.349, 10.771], [0.63, 2.946, 11.175], [-2.551, 9.586, 11.312], [2.424, 6.576, 11.388], [-1.928, 4.288, 11.44], [-4.569, 5.496, 11.521], [-1.62, 1.608, 12.557], [-2.221, 6.895, 12.562], [-4.806, 8.067, 12.74], [-4.172, 2.884, 12.664], [-6.839, 4.263, 12.74], [0.278, 5.485, 12.807], [0.008, 8.095, 13.979], [0.619, 2.921, 14.112], [-2.574, 9.404, 14.148], [2.556, 6.778, 14.2], [-1.965, 4.212, 14.171], [-4.543, 5.494, 14.266], [-2.255, 6.82, 15.466], [-4.213, 2.911, 15.533], [-4.865, 8.078, 15.597], [-6.798, 4.217, 15.609], [0.303, 5.505, 15.615], [-1.639, 1.624, 15.512], [-4.542, 5.507, 17.056], [-2.608, 9.377, 16.975], [0.603, 2.918, 16.994], [2.561, 6.8, 17.036], [-1.97, 4.211, 16.968], [-0.015, 8.088, 16.925], [-6.808, 4.236, 18.482], [-4.867, 8.089, 18.439], [-1.643, 1.623, 18.421], [0.287, 5.5, 18.433], [-4.23, 2.917, 18.369], [-2.277, 6.805, 18.315]]}, "structure_relaxed_in_r2scan": {"lattice_angstrom": [[3.869, 7.738, 0.0], [-7.738, 3.869, 0.0], [3.511, 2.944, 34.302]], "species": ["Ag", "Ag", "Ag", "Ag", "Ag", "Ag", "Ag", "Ag", "Ag", "Ag", "Ag", "Ag", "Ag", "Ag", "Ag", "Ag", "Ag", "Ag", "P", "P", "P", "P", "P", "Al", "Al", "Al", "Al", "Al", "P", "P", "P", "P", "P", "Al", "Al", "Al", "Al", "Al", "P", "P", "P", "P", "P", "Al", "Al", "Al", "Al", "Al", "P", "P", "P", "P", "P", "Al", "Al", "Al", "Al", "Al", "P", "P", "P", "P", "P", "Al", "Al", "Al", "Al", "Al", "P", "P", "P", "P", "P", "Al", "Al", "Al", "Al", "Al", "P", "P", "P", "P", "P", "Al", "Al", "Al", "Al", "Al", "P", "P", "P", "P", "P", "Ag", "Al", "Al", "Al", "Ag", "Ag", "Ag", "Ag", "Ag", "Ag", "Ag", "Ag", "Ag", "Ag", "Ag", "Ag", "Ag", "Ag", "Ag", "Ag", "Ag", "Ag", "Ag", "Ag", "Ag", "Ag", "Ag", "Ag", "Ag", "Ag", "Ag", "Ag", "Ag", "Ag", "Ag", "Ag", "Ag", "Ag", "Ag", "Ag"], "cartesian_positions_angstrom": [[-6.142, 6.505, -14.551], [-1.616, 8.968, -14.565], [-4.188, 10.311, -14.438], [-3.563, 5.164, -14.512], [-1.007, 3.884, -14.435], [0.989, 7.721, -14.45], [-5.815, 3.881, -13.242], [-3.254, 2.51, -13.1], [-0.642, 1.368, -13.089], [-3.881, 7.728, -13.143], [1.31, 5.238, -12.989], [-1.334, 6.396, -13.05], [-5.897, 6.38, -11.788], [-1.877, 9.115, -11.808], [-4.321, 10.7, -11.6], [-3.44, 4.82, -11.668], [-0.728, 3.735, -11.542], [0.678, 7.886, -11.542], [0.006, 5.802, -10.374], [-3.828, 2.434, -10.38], [-0.056, 1.448, -10.377], [-3.921, 6.615, -10.014], [-3.816, 8.863, -10.006], [-1.946, 1.939, -9.011], [-1.852, 5.921, -8.905], [1.854, 5.689, -8.898], [-5.936, 5.827, -8.881], [-1.799, 9.649, -8.882], [-1.948, 3.895, -7.61], [1.948, 7.718, -7.611], [-5.805, 3.869, -7.555], [1.838, 3.838, -7.444], [-1.836, 7.768, -7.445], [0.085, 7.73, -6.133], [-3.86, 3.87, -6.184], [-3.868, 7.738, -6.169], [-0.011, 0.001, -6.183], [-0.084, 3.877, -6.133], [0.0, 9.673, -4.788], [-3.869, 5.804, -4.788], [-3.869, 9.673, -4.788], [0.0, 1.935, -4.788], [0.0, 5.804, -4.788], [1.935, 5.804, -3.42], [-1.935, 1.935, -3.42], [-1.935, 5.804, -3.42], [-1.935, 9.673, -3.42], [-5.804, 5.804, -3.42], [1.935, 7.738, -2.052], [-1.935, 3.869, -2.052], [-1.935, 7.738, -2.052], [-5.804, 3.869, -2.052], [1.935, 3.869, -2.052], [-3.869, 7.738, -0.684], [0.0, 0.0, -0.684], [0.0, 3.869, -0.684], [0.0, 7.738, -0.684], [-3.869, 3.869, -0.684], [-3.869, 9.673, 0.684], [0.0, 1.935, 0.684], [0.0, 5.804, 0.684], [-3.869, 1.935, 0.684], [-3.869, 5.804, 0.684], [-1.935, 5.804, 2.052], [-1.935, 9.673, 2.052], [-5.804, 5.804, 2.052], [1.935, 5.804, 2.052], [-1.935, 1.935, 2.052], [-1.935, 7.738, 3.42], [-5.804, 3.869, 3.42], [1.935, 3.869, 3.42], [1.935, 7.738, 3.42], [-1.935, 3.869, 3.42], [0.0, 3.869, 4.788], [0.0, 7.738, 4.788], [-3.869, 3.869, 4.788], [-3.869, 7.738, 4.788], [0.0, 0.0, 4.788], [-0.002, 5.81, 6.189], [-3.85, 1.925, 6.176], [-3.859, 5.816, 6.136], [-3.894, 9.665, 6.151], [-0.011, 1.929, 6.156], [-5.791, 5.857, 7.474], [-1.958, 9.587, 7.488], [-1.911, 1.931, 7.582], [1.948, 5.828, 7.578], [-1.969, 5.81, 7.554], [-5.798, 3.856, 8.772], [-1.94, 3.873, 8.905], [1.849, 3.847, 8.936], [1.97, 7.763, 9.016], [-1.873, 7.734, 8.977], [0.056, 5.569, 9.985], [-3.925, 3.28, 10.047], [0.142, 0.472, 10.179], [-3.908, 7.665, 10.148], [-0.006, 8.336, 10.77], [0.65, 2.948, 11.182], [-2.584, 9.603, 11.344], [2.375, 6.61, 11.413], [-1.905, 4.255, 11.443], [-4.536, 5.486, 11.506], [-1.621, 1.602, 12.563], [-2.197, 6.899, 12.517], [-4.806, 8.072, 12.735], [-4.17, 2.877, 12.666], [-6.835, 4.289, 12.747], [0.269, 5.479, 12.824], [0.008, 8.087, 13.964], [0.623, 2.942, 14.106], [-2.573, 9.395, 14.155], [2.559, 6.792, 14.204], [-1.963, 4.208, 14.162], [-4.533, 5.494, 14.256], [-2.246, 6.821, 15.453], [-4.217, 2.913, 15.528], [-4.872, 8.072, 15.59], [-6.788, 4.214, 15.61], [0.316, 5.51, 15.625], [-1.644, 1.633, 15.513], [-4.541, 5.52, 17.042], [-2.613, 9.366, 16.953], [0.596, 2.912, 16.975], [2.569, 6.807, 17.021], [-1.967, 4.228, 16.934], [-0.015, 8.097, 16.906], [-6.808, 4.241, 18.465], [-4.877, 8.096, 18.428], [-1.641, 1.634, 18.397], [0.29, 5.513, 18.425], [-4.231, 2.927, 18.351], [-2.278, 6.806, 18.305]]}}, {"contact_face": "(111)", "contact_strains_percent": [4.8, -2.1], "area_angstrom2": 89.8, "formula": "Ag72Al49P54", "electron_barrier_eV": 0.57, "hole_barrier_eV": 1.69, "interface_energy_J_per_m2": 1.25, "rough_electron_barriers_at_the_semiconductors_upper_and_lower_faces_from_the_field_in_its_middle_eV": [0.95, 0.19], "depth_of_the_deepest_atom_whose_bonding_differs_from_the_bulks_angstrom": 4.0, "k_mesh": [4, 4, 1], "largest_force_eV_per_angstrom": 0.036, "relaxation_settled": true, "thickest_mixed_layer_angstrom": 0.0, "contact_atoms": 72, "contact_atoms_over_3.6_angstrom_from_the_semiconductors": 48, "structure_from_the_learned_potential": {"lattice_angstrom": [[3.869, 7.738, 0.0], [-7.738, 7.738, 0.0], [-0.98, -0.448, 37.871]], "species": ["Ag", "Ag", "Ag", "Ag", "Ag", "Ag", "Ag", "Ag", "Ag", "Ag", "Ag", "Ag", "Ag", "Ag", "Ag", "Ag", "Ag", "Ag", "Ag", "Ag", "Ag", "Ag", "Ag", "Ag", "P", "P", "P", "P", "P", "P", "Al", "Al", "Al", "Al", "Al", "Al", "Al", "P", "P", "P", "P", "P", "P", "Al", "Al", "Al", "Al", "Al", "Al", "P", "P", "P", "P", "P", "P", "Al", "Al", "Al", "Al", "Al", "Al", "P", "P", "P", "P", "P", "P", "Al", "Al", "Al", "Al", "Al", "Al", "P", "P", "P", "P", "P", "P", "Al", "Al", "Al", "Al", "Al", "Al", "P", "P", "P", "P", "P", "P", "Al", "Al", "Al", "Al", "Al", "Al", "P", "P", "P", "P", "P", "P", "Al", "Al", "Al", "Al", "Al", "Al", "P", "P", "P", "P", "P", "P", "Al", "Al", "Al", "Al", "Al", "Al", "P", "P", "P", "P", "P", "P", "Ag", "Ag", "Ag", "Ag", "Ag", "Ag", "Ag", "Ag", "Ag", "Ag", "Ag", "Ag", "Ag", "Ag", "Ag", "Ag", "Ag", "Ag", "Ag", "Ag", "Ag", "Ag", "Ag", "Ag", "Ag", "Ag", "Ag", "Ag", "Ag", "Ag", "Ag", "Ag", "Ag", "Ag", "Ag", "Ag", "Ag", "Ag", "Ag", "Ag", "Ag", "Ag", "Ag", "Ag", "Ag", "Ag", "Ag", "Ag"], "cartesian_positions_angstrom": [[-0.65, 7.399, -14.766], [-3.845, 12.524, -14.818], [-6.432, 7.343, -14.776], [-5.139, 9.92, -14.79], [-2.218, 9.97, -14.774], [0.992, 4.783, -14.761], [-3.514, 7.421, -14.752], [-0.31, 2.247, -14.757], [-4.777, 4.796, -14.747], [2.267, 7.382, -14.714], [0.699, 9.999, -14.71], [-1.876, 4.791, -14.636], [0.75, 6.47, -12.482], [-6.59, 8.966, -12.494], [-0.771, 9.048, -12.478], [-5.032, 6.586, -12.463], [-5.328, 11.597, -12.509], [-2.395, 11.672, -12.495], [-3.68, 9.107, -12.397], [-4.06, 14.155, -12.395], [2.128, 9.004, -12.367], [-2.148, 6.537, -12.36], [-3.399, 3.9, -12.243], [-0.448, 3.841, -12.241], [-3.851, 5.74, -10.428], [-0.02, 1.985, -10.416], [0.013, 5.649, -10.201], [-3.876, 10.454, -10.212], [-0.009, 9.832, -10.196], [-3.862, 12.764, -10.214], [0.005, 7.74, -9.289], [-5.873, 9.773, -9.008], [-2.039, 5.699, -8.976], [-5.736, 5.702, -9.01], [-1.829, 2.041, -8.97], [-1.97, 9.918, -8.87], [1.973, 5.557, -8.871], [-1.925, 7.779, -7.651], [1.924, 7.696, -7.647], [-5.802, 7.737, -7.708], [-1.934, 3.872, -7.487], [-5.84, 11.514, -7.402], [-1.897, 11.699, -7.402], [0.055, 0.001, -6.194], [-0.028, 3.872, -6.108], [-0.001, 7.738, -6.143], [0.029, 11.605, -6.108], [-3.922, 7.738, -6.194], [-3.869, 11.608, -6.119], [0.0, 1.935, -4.788], [0.0, 5.804, -4.788], [0.0, 9.673, -4.788], [-3.869, 5.804, -4.788], [-3.869, 9.673, -4.788], [-3.869, 13.542, -4.788], [-5.804, 5.804, -3.42], [-5.804, 9.673, -3.42], [1.935, 5.804, -3.42], [1.935, 9.673, -3.42], [-1.935, 5.804, -3.42], [-1.935, 9.673, -3.42], [-5.804, 7.738, -2.052], [-5.804, 11.608, -2.052], [1.935, 7.738, -2.052], [-1.935, 3.869, -2.052], [-1.935, 7.738, -2.052], [-1.935, 11.608, -2.052], [0.0, 11.608, -0.684], [-3.869, 7.738, -0.684], [-3.869, 11.608, -0.684], [0.0, 0.0, -0.684], [0.0, 3.869, -0.684], [0.0, 7.738, -0.684], [-3.869, 5.804, 0.684], [-3.869, 9.673, 0.684], [-3.869, 13.542, 0.684], [0.0, 1.935, 0.684], [0.0, 5.804, 0.684], [0.0, 9.673, 0.684], [1.935, 9.673, 2.052], [-1.935, 5.804, 2.052], [-1.935, 9.673, 2.052], [-1.935, 13.542, 2.052], [-5.804, 9.673, 2.052], [1.935, 5.804, 2.052], [-1.935, 3.869, 3.42], [-1.935, 7.738, 3.42], [-1.935, 11.608, 3.42], [-5.804, 7.738, 3.42], [-5.804, 11.608, 3.42], [1.935, 7.738, 3.42], [0.0, 0.0, 4.788], [0.0, 3.869, 4.788], [0.0, 7.738, 4.788], [-3.869, 3.869, 4.788], [-3.869, 7.738, 4.788], [-3.869, 11.608, 4.788], [0.042, 1.912, 6.16], [0.027, 5.796, 6.13], [-0.028, 9.68, 6.123], [-3.91, 5.825, 6.165], [-3.902, 9.69, 6.19], [-3.842, 13.525, 6.194], [1.928, 9.599, 7.427], [-1.928, 5.873, 7.441], [-1.941, 9.798, 7.52], [1.939, 5.683, 7.529], [-5.812, 9.634, 7.631], [-5.797, 5.836, 7.634], [-1.932, 3.858, 8.644], [-1.912, 7.847, 8.796], [1.906, 7.644, 8.799], [-5.827, 11.548, 9.05], [-1.907, 11.657, 9.052], [-5.806, 7.737, 9.112], [-3.669, 3.867, 10.198], [-0.004, 7.74, 10.186], [-0.193, 3.859, 10.199], [-3.709, 7.806, 10.32], [3.705, 7.673, 10.321], [-3.867, 11.605, 10.472], [-0.752, 5.829, 11.469], [-3.036, 5.806, 11.478], [0.746, 9.644, 11.513], [-0.828, 1.931, 11.518], [-4.276, 13.562, 11.752], [-3.476, 9.647, 11.779], [1.663, 5.387, 13.539], [-1.606, 10.492, 13.533], [0.069, 7.976, 13.616], [-5.693, 7.997, 13.654], [3.039, 7.908, 13.671], [0.291, 2.78, 13.687], [-2.842, 7.938, 13.708], [-4.048, 5.342, 13.733], [-4.596, 10.622, 13.753], [-2.986, 13.122, 13.772], [-2.603, 2.825, 13.843], [-1.147, 5.385, 13.872], [1.49, 7.043, 15.983], [-1.661, 12.163, 16.006], [0.291, 4.428, 16.044], [-4.307, 7.044, 16.042], [-3.024, 9.64, 16.045], [-4.6, 12.232, 16.052], [-5.931, 9.645, 16.054], [-0.146, 9.632, 16.07], [-1.412, 7.102, 16.068], [-3.315, 14.817, 16.062], [-1.088, 1.86, 16.08], [-2.627, 4.471, 16.119], [0.037, 6.148, 18.383], [1.667, 3.577, 18.42], [-4.479, 8.724, 18.387], [-2.861, 6.154, 18.426], [-1.226, 3.564, 18.43], [0.364, 0.993, 18.421], [-5.752, 6.129, 18.39], [-0.271, 11.318, 18.423], [1.323, 8.722, 18.417], [2.935, 6.165, 18.387], [-3.167, 11.305, 18.392], [-1.573, 8.739, 18.422], [-1.415, 5.261, 20.786], [0.199, 2.675, 20.764], [-5.93, 7.812, 20.741], [-4.304, 5.255, 20.807], [-2.709, 2.693, 20.78], [2.77, 7.834, 20.784], [-3.348, 12.982, 20.736], [-1.729, 10.416, 20.767], [-0.127, 7.843, 20.781], [1.477, 5.275, 20.754], [-4.637, 10.395, 20.741], [-3.034, 7.842, 20.75]]}, "structure_relaxed_in_r2scan": {"lattice_angstrom": [[3.869, 7.738, 0.0], [-7.738, 7.738, 0.0], [-1.007, -0.484, 37.848]], "species": ["Ag", "Ag", "Ag", "Ag", "Ag", "Ag", "Ag", "Ag", "Ag", "Ag", "Ag", "Ag", "Ag", "Ag", "Ag", "Ag", "Ag", "Ag", "Ag", "Ag", "Ag", "Ag", "Ag", "Ag", "P", "P", "P", "P", "P", "P", "Al", "Al", "Al", "Al", "Al", "Al", "Al", "P", "P", "P", "P", "P", "P", "Al", "Al", "Al", "Al", "Al", "Al", "P", "P", "P", "P", "P", "P", "Al", "Al", "Al", "Al", "Al", "Al", "P", "P", "P", "P", "P", "P", "Al", "Al", "Al", "Al", "Al", "Al", "P", "P", "P", "P", "P", "P", "Al", "Al", "Al", "Al", "Al", "Al", "P", "P", "P", "P", "P", "P", "Al", "Al", "Al", "Al", "Al", "Al", "P", "P", "P", "P", "P", "P", "Al", "Al", "Al", "Al", "Al", "Al", "P", "P", "P", "P", "P", "P", "Al", "Al", "Al", "Al", "Al", "Al", "P", "P", "P", "P", "P", "P", "Ag", "Ag", "Ag", "Ag", "Ag", "Ag", "Ag", "Ag", "Ag", "Ag", "Ag", "Ag", "Ag", "Ag", "Ag", "Ag", "Ag", "Ag", "Ag", "Ag", "Ag", "Ag", "Ag", "Ag", "Ag", "Ag", "Ag", "Ag", "Ag", "Ag", "Ag", "Ag", "Ag", "Ag", "Ag", "Ag", "Ag", "Ag", "Ag", "Ag", "Ag", "Ag", "Ag", "Ag", "Ag", "Ag", "Ag", "Ag"], "cartesian_positions_angstrom": [[-0.638, 7.406, -14.766], [-3.847, 12.52, -14.835], [-6.425, 7.331, -14.786], [-5.126, 9.911, -14.803], [-2.207, 9.977, -14.777], [0.99, 4.785, -14.776], [-3.507, 7.433, -14.764], [-0.298, 2.245, -14.752], [-4.762, 4.807, -14.751], [2.285, 7.376, -14.733], [0.714, 10.011, -14.709], [-1.87, 4.8, -14.631], [0.752, 6.451, -12.493], [-6.593, 8.948, -12.499], [-0.775, 9.063, -12.487], [-5.024, 6.585, -12.47], [-5.351, 11.582, -12.537], [-2.381, 11.69, -12.526], [-3.677, 9.132, -12.417], [-4.064, 14.126, -12.419], [2.124, 8.969, -12.396], [-2.151, 6.57, -12.387], [-3.389, 3.924, -12.279], [-0.462, 3.818, -12.28], [-3.851, 5.745, -10.404], [-0.022, 1.974, -10.402], [0.011, 5.632, -10.197], [-3.883, 10.453, -10.19], [-0.014, 9.846, -10.188], [-3.86, 12.749, -10.201], [-0.0, 7.738, -9.346], [-5.88, 9.765, -8.996], [-2.037, 5.698, -8.978], [-5.732, 5.707, -8.999], [-1.834, 2.04, -8.976], [-1.97, 9.911, -8.866], [1.967, 5.564, -8.874], [-1.93, 7.779, -7.639], [1.928, 7.694, -7.641], [-5.805, 7.736, -7.687], [-1.934, 3.87, -7.485], [-5.838, 11.518, -7.401], [-1.904, 11.698, -7.398], [0.057, 0.001, -6.2], [-0.028, 3.872, -6.119], [0.0, 7.738, -6.158], [0.028, 11.606, -6.12], [-3.928, 7.736, -6.199], [-3.871, 11.608, -6.126], [0.0, 1.935, -4.788], [0.0, 5.804, -4.788], [0.0, 9.673, -4.788], [-3.869, 5.804, -4.788], [-3.869, 9.673, -4.788], [-3.869, 13.542, -4.788], [-5.804, 5.804, -3.42], [-5.804, 9.673, -3.42], [1.935, 5.804, -3.42], [1.935, 9.673, -3.42], [-1.935, 5.804, -3.42], [-1.935, 9.673, -3.42], [-5.804, 7.738, -2.052], [-5.804, 11.608, -2.052], [1.935, 7.738, -2.052], [-1.935, 3.869, -2.052], [-1.935, 7.738, -2.052], [-1.935, 11.608, -2.052], [0.0, 11.608, -0.684], [-3.869, 7.738, -0.684], [-3.869, 11.608, -0.684], [0.0, 0.0, -0.684], [0.0, 3.869, -0.684], [0.0, 7.738, -0.684], [-3.869, 5.804, 0.684], [-3.869, 9.673, 0.684], [-3.869, 13.542, 0.684], [0.0, 1.935, 0.684], [0.0, 5.804, 0.684], [0.0, 9.673, 0.684], [1.935, 9.673, 2.052], [-1.935, 5.804, 2.052], [-1.935, 9.673, 2.052], [-1.935, 13.542, 2.052], [-5.804, 9.673, 2.052], [1.935, 5.804, 2.052], [-1.935, 3.869, 3.42], [-1.935, 7.738, 3.42], [-1.935, 11.608, 3.42], [-5.804, 7.738, 3.42], [-5.804, 11.608, 3.42], [1.935, 7.738, 3.42], [0.0, 0.0, 4.788], [0.0, 3.869, 4.788], [0.0, 7.738, 4.788], [-3.869, 3.869, 4.788], [-3.869, 7.738, 4.788], [-3.869, 11.608, 4.788], [0.041, 1.913, 6.151], [0.026, 5.797, 6.128], [-0.032, 9.678, 6.12], [-3.909, 5.823, 6.158], [-3.901, 9.688, 6.181], [-3.842, 13.526, 6.186], [1.927, 9.594, 7.429], [-1.93, 5.876, 7.447], [-1.944, 9.789, 7.525], [1.939, 5.686, 7.535], [-5.814, 9.636, 7.628], [-5.796, 5.834, 7.633], [-1.934, 3.854, 8.633], [-1.916, 7.842, 8.798], [1.906, 7.646, 8.796], [-5.829, 11.547, 9.034], [-1.911, 11.652, 9.033], [-5.808, 7.737, 9.087], [-3.677, 3.854, 10.184], [-0.003, 7.738, 10.185], [-0.193, 3.858, 10.188], [-3.726, 7.813, 10.32], [3.714, 7.662, 10.316], [-3.868, 11.595, 10.462], [-0.778, 5.826, 11.44], [-3.055, 5.799, 11.45], [0.776, 9.638, 11.494], [-0.813, 1.923, 11.498], [-4.267, 13.547, 11.73], [-3.489, 9.651, 11.77], [1.705, 5.395, 13.563], [-1.614, 10.519, 13.578], [0.091, 8.013, 13.677], [-5.679, 8.013, 13.743], [3.043, 7.929, 13.72], [0.303, 2.778, 13.704], [-2.814, 7.97, 13.736], [-4.026, 5.392, 13.738], [-4.601, 10.625, 13.766], [-2.962, 13.158, 13.762], [-2.607, 2.858, 13.844], [-1.105, 5.405, 13.868], [1.493, 7.056, 15.994], [-1.669, 12.187, 16.007], [0.285, 4.45, 16.057], [-4.29, 7.047, 16.062], [-3.022, 9.66, 16.044], [-4.599, 12.251, 16.05], [-5.941, 9.68, 16.071], [-0.15, 9.662, 16.073], [-1.404, 7.117, 16.071], [-3.309, 14.831, 16.074], [-1.097, 1.878, 16.08], [-2.626, 4.487, 16.116], [0.042, 6.158, 18.386], [1.662, 3.59, 18.432], [-4.477, 8.727, 18.375], [-2.858, 6.156, 18.425], [-1.226, 3.571, 18.433], [0.361, 1.008, 18.417], [-5.747, 6.124, 18.388], [-0.268, 11.328, 18.429], [1.314, 8.736, 18.415], [2.942, 6.175, 18.382], [-3.176, 11.303, 18.389], [-1.573, 8.75, 18.415], [-1.432, 5.255, 20.768], [0.192, 2.658, 20.749], [-5.94, 7.792, 20.708], [-4.315, 5.244, 20.793], [-2.712, 2.684, 20.77], [2.756, 7.827, 20.758], [-3.36, 12.961, 20.714], [-1.738, 10.399, 20.753], [-0.143, 7.836, 20.772], [1.462, 5.272, 20.736], [-4.646, 10.367, 20.72], [-3.038, 7.833, 20.723]]}}], "notes_on_the_results": {"notes": ["in cells 2 and 4 the two interfaces together are rich in the semiconductor's anions, as the search could choose among a face's endings and add atoms; a real contact with fewer to draw on could have another barrier", "the search could add or remove atoms at the chemical potentials given, as if from a reservoir, and the interface energy includes what that gained; had the two crystals been their only source, with pure elements left over, the same cells would give 1.44 J/m², or less if those elements reacted in turn"]}, "run_times": ["structure search with the learned potential PET-MAD, 7 runs (83 to 180 atoms): 341 to 919 s each on 16 vCPUs (AMD EPYC, Intel Xeon).", "r²SCAN relaxation in our DFT code, 4 runs (133 to 180 atoms): 139 to 437 s each on 16 vCPUs (AMD EPYC, Intel Xeon).", "r²SCAN single point in our DFT code (180 atoms): 675 s on 16 vCPUs (AMD EPYC).", "r²SCAN single point in our DFT code, 3 runs (133 to 175 atoms): 189 to 364 s each on 16 vCPUs (AMD EPYC)."]}